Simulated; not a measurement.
{"formula": "Pd3Ge", "space_group": "Cmcm", "property": "surface energy and work function", "of": {"face": "(1 3 0)", "termination": "Ge, with Pd at 0.18 Å beneath it as cut"}, "method": {"name": "r²SCAN on a slab", "program": "dft", "known_error": "In our r²SCAN tests, work functions were 0.2 eV too low on average and up to 0.7 (37 faces of 16 crystals), and five elements' mean surface energies within 21% of measurement; compounds' are untested."}, "notes": ["The surface stress is rough: in our test on one face of a metal, it went from 0.8 to 1.9 N/m with the mesh and the thickness.", "The cut breaks 34.3 Pd–Pd (2.83 to 3.03 Å) and 11.4 Pd–Ge (2.51 to 2.52 Å) bonds per nm², for the two new faces together.", "The slab is bare and stoichiometric. A learned potential (PET-OMat) chose its cut and starting positions, from which r²SCAN relaxed it. A reconstruction may have been missed, and no other thickness was tried."], "caution": "The crystal's structure or ground state is in some doubt; see the notes after the results.", "structure": {"cell": {"a": 3.026, "b": 10.401, "c": 7.607}, "sites": [["Pd", "4c", 0, 0.0452, 0.25], ["Pd", "8f", 0, 0.3662, 0.0523], ["Ge", "4c", 0, 0.7386, 0.25]], "relaxed_in": "r²SCAN", "starting_structure": "a calculated one from the Alexandria database", "slab": {"atoms": 40, "thickness_A": 11.4, "surface_cell": {"a": 6.9, "b": 7.61, "gamma": 90.0}}}, "values": {"surface_energy_J_per_m2": 1.22, "work_function_eV": 4.83, "tensile_surface_stress_averaged_over_directions_N_per_m": 2.2, "outer_atoms_move_out_from_slab_middle_A": {"Ge": 0.0}}, "ground_state": {"method": "r²SCAN", "program": "dft", "energy_above_hull_meV_per_atom": 33, "magnetic_order": "none"}, "notes_on_the_results": {"notes": ["The remaining notes are on the crystal's structure and ground state.", "The crystal lies 33 meV per atom above another structure of this formula, one built by analogy with a form of Pd₃Si, in space group Pnma."]}, "run_times": {"this_property": ["The learned potential PET-OMat, first guess at the structure, which DFT may not use (8 atoms): 8 s on 4 vCPUs (AMD EPYC).", "The learned potential PET-OMat, screening and relaxations of candidate slabs, 3 runs (at most 112 atoms): from 27 s (1 face) to 2.4 min (13 faces) on 16 vCPUs, summing to 3.8 min.", "r²SCAN relaxation in a fixed cell, 3 runs (cell with vacuum): from 27 s (24 atoms, 60 k-points, 4 steps) to 80 s (40 atoms, 30 k-points, 4 steps) on 16 vCPUs (Intel Xeon), summing to 2.3 min.", "r²SCAN single point, 6 runs: from 32 s (8 atoms, 1,620 k-points) to 96 s (40 atoms, 64 k-points, cell with vacuum) on 16 vCPUs (Intel Xeon), summing to 5.7 min.", "Together these used 3.2 vCPU-hours.", "These runs were for 3 cuts of its faces together."]}}